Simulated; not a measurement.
{"formula": "AsPO5", "space_group": "P2_12_12_1", "property": "infrared spectrum", "method": {"name": "r²SCAN, from the harmonic vibrations at Γ and the Born charges", "program": "dft", "known_error": "In our tests of r²SCAN on 200 measured infrared and Raman lines of 41 crystals, half of the frequencies were within 1.6% and nine in ten within 7%, soft ones worst, but no intensity was compared with a measurement."}, "notes": ["By symmetry, the optical modes are 21A, seen in Raman spectra alone; and 20B1 + 20B2 + 20B3, seen in both Raman and infrared spectra.", "Only a few kinds of bond are examined in naming a mode's motion, so it may also stretch others.", "The lines are at their harmonic, transverse frequencies. Stability away from Γ wasn't calculated. Intensities are areas, averaged over directions and for a mole of the formula as it's written. A relative one has the largest as 100, and is null where symmetry forbids the line. Brackets give the direction of the field that is absorbed. Only the main shares of the kinetic energy are given.", "The remaining notes are on the crystal's structure and ground state.", "The gap in r²SCAN is typically 20 to 30% too narrow, by our tests."], "caution": "Some of these results are doubtful; see the notes after them.", "structure": {"cell": {"a": 4.549, "b": 8.181, "c": 8.471}, "sites": [["As", "4a", 0.1229, 0.1501, 0.4017], ["P", "4a", 0.1121, 0.534, 0.7828], ["O", "4a", 0.0436, 0.5037, 0.9597], ["O", "4a", 0.0886, 0.82, 0.0394], ["O", "4a", 0.1571, 0.5964, 0.2465], ["O", "4a", 0.1636, 0.0206, 0.8216], ["O", "4a", 0.2136, 0.7117, 0.7521]], "relaxed_in": "r²SCAN", "starting_structure": "a measured one from the Crystallography Open Database"}, "values": {"infrared_active_lines": 60, "strongest_line_cm-1": 963, "its_intensity_km_per_mol": 1075, "total_intensity_km_per_mol": 6335, "highest_polar_longitudinal_frequency_cm-1": 1181, "lines": [{"frequency_cm-1": 52, "symmetry": "A", "relative_intensity": null, "raman_active": true, "kinetic_energy": "O 59%, As 22%, P 19%", "motion": "shifts PO₄ groups"}, {"frequency_cm-1": 102, "symmetry": "A", "relative_intensity": null, "raman_active": true, "kinetic_energy": "O 91%"}, {"frequency_cm-1": 106, "symmetry": "B3 (∥ a)", "relative_intensity": 0, "raman_active": true, "kinetic_energy": "O 94%"}, {"frequency_cm-1": 159, "symmetry": "B1 (∥ c)", "relative_intensity": 0, "raman_active": true, "kinetic_energy": "O 74%, P 18%", "motion": "shifts PO₄ groups"}, {"frequency_cm-1": 166, "symmetry": "A", "relative_intensity": null, "raman_active": true, "kinetic_energy": "As 59%, O 32%"}, {"frequency_cm-1": 181, "symmetry": "B2 (∥ b)", "relative_intensity": 1, "raman_active": true, "kinetic_energy": "O 74%, As 16%"}, {"frequency_cm-1": 192, "symmetry": "B1 (∥ c)", "relative_intensity": 0, "raman_active": true, "kinetic_energy": "As 50%, O 43%"}, {"frequency_cm-1": 202, "symmetry": "B2 (∥ b)", "relative_intensity": 0, "raman_active": true, "kinetic_energy": "O 51%, As 41%"}, {"frequency_cm-1": 226, "symmetry": "B3 (∥ a)", "relative_intensity": 0, "raman_active": true, "kinetic_energy": "As 76%, O 21%"}, {"frequency_cm-1": 228, "symmetry": "B2 (∥ b)", "relative_intensity": 0, "raman_active": true, "kinetic_energy": "O 79%"}, {"frequency_cm-1": 244, "symmetry": "A", "relative_intensity": null, "raman_active": true, "kinetic_energy": "As 48%, O 46%"}, {"frequency_cm-1": 250, "symmetry": "B1 (∥ c)", "relative_intensity": 2, "raman_active": true, "kinetic_energy": "O 64%, As 19%, P 17%"}, {"frequency_cm-1": 255, "symmetry": "B3 (∥ a)", "relative_intensity": 0, "raman_active": true, "kinetic_energy": "O 83%"}, {"frequency_cm-1": 259, "symmetry": "B2 (∥ b)", "relative_intensity": 5, "raman_active": true, "kinetic_energy": "O 52%, As 25%, P 23%", "motion": "shifts PO₄ groups"}, {"frequency_cm-1": 259, "symmetry": "A", "relative_intensity": null, "raman_active": true, "kinetic_energy": "O 70%, P 16%"}, {"frequency_cm-1": 269, "symmetry": "B1 (∥ c)", "relative_intensity": 7, "raman_active": true, "kinetic_energy": "O 75%, As 15%", "motion": "turns PO₄ groups"}, {"frequency_cm-1": 271, "symmetry": "B3 (∥ a)", "relative_intensity": 0, "raman_active": true, "kinetic_energy": "O 74%, P 18%"}, {"frequency_cm-1": 278, "symmetry": "A", "relative_intensity": null, "raman_active": true, "kinetic_energy": "As 43%, O 37%, P 20%"}, {"frequency_cm-1": 287, "symmetry": "B3 (∥ a)", "relative_intensity": 2, "raman_active": true, "kinetic_energy": "O 71%, P 22%", "motion": "shifts PO₄ groups"}, {"frequency_cm-1": 288, "symmetry": "A", "relative_intensity": null, "raman_active": true, "kinetic_energy": "O 78%, As 16%"}, {"frequency_cm-1": 293, "symmetry": "B2 (∥ b)", "relative_intensity": 8, "raman_active": true, "kinetic_energy": "O 81%"}, {"frequency_cm-1": 298, "symmetry": "B3 (∥ a)", "relative_intensity": 45, "raman_active": true, "kinetic_energy": "O 67%, As 32%"}, {"frequency_cm-1": 308, "symmetry": "B1 (∥ c)", "relative_intensity": 3, "raman_active": true, "kinetic_energy": "O 86%", "motion": "turns PO₄ groups"}, {"frequency_cm-1": 323, "symmetry": "A", "relative_intensity": null, "raman_active": true, "kinetic_energy": "O 80%, As 20%"}, {"frequency_cm-1": 337, "symmetry": "B1 (∥ c)", "relative_intensity": 1, "raman_active": true, "kinetic_energy": "As 67%, O 29%"}, {"frequency_cm-1": 340, "symmetry": "B3 (∥ a)", "relative_intensity": 3, "raman_active": true, "kinetic_energy": "As 61%, O 36%"}, {"frequency_cm-1": 346, "symmetry": "B2 (∥ b)", "relative_intensity": 0, "raman_active": true, "kinetic_energy": "As 61%, O 33%"}, {"frequency_cm-1": 354, "symmetry": "B1 (∥ c)", "relative_intensity": 26, "raman_active": true, "kinetic_energy": "O 86%"}, {"frequency_cm-1": 392, "symmetry": "B2 (∥ b)", "relative_intensity": 18, "raman_active": true, "kinetic_energy": "O 80%, As 18%"}, {"frequency_cm-1": 400, "symmetry": "B2 (∥ b)", "relative_intensity": 0, "raman_active": true, "kinetic_energy": "O 94%"}, {"frequency_cm-1": 408, "symmetry": "B3 (∥ a)", "relative_intensity": 2, "raman_active": true, "kinetic_energy": "O 89%", "motion": "bends PO₄ groups"}, {"frequency_cm-1": 410, "symmetry": "B1 (∥ c)", "relative_intensity": 0, "raman_active": true, "kinetic_energy": "O 96%", "motion": "turns PO₄ groups"}, {"frequency_cm-1": 417, "symmetry": "B3 (∥ a)", "relative_intensity": 18, "raman_active": true, "kinetic_energy": "O 90%"}, {"frequency_cm-1": 423, "symmetry": "A", "relative_intensity": null, "raman_active": true, "kinetic_energy": "O 88%", "motion": "bends PO₄ groups"}, {"frequency_cm-1": 426, "symmetry": "A", "relative_intensity": null, "raman_active": true, "kinetic_energy": "O 85%"}, {"frequency_cm-1": 440, "symmetry": "A", "relative_intensity": null, "raman_active": true, "kinetic_energy": "O 78%", "motion": "stretches As–O"}, {"frequency_cm-1": 444, "symmetry": "B1 (∥ c)", "relative_intensity": 2, "raman_active": true, "kinetic_energy": "O 91%", "motion": "bends PO₄ groups"}, {"frequency_cm-1": 444, "symmetry": "B2 (∥ b)", "relative_intensity": 0, "raman_active": true, "kinetic_energy": "O 90%", "motion": "bends PO₄ groups"}, {"frequency_cm-1": 458, "symmetry": "B1 (∥ c)", "relative_intensity": 10, "raman_active": true, "kinetic_energy": "O 73%, P 16%"}, {"frequency_cm-1": 469, "symmetry": "B2 (∥ b)", "relative_intensity": 14, "raman_active": true, "kinetic_energy": "O 83%"}, {"frequency_cm-1": 487, "symmetry": "B3 (∥ a)", "relative_intensity": 0, "raman_active": true, "kinetic_energy": "O 79%"}, {"frequency_cm-1": 496, "symmetry": "A", "relative_intensity": null, "raman_active": true, "kinetic_energy": "O 76%, P 21%", "motion": "bends PO₄ groups"}, {"frequency_cm-1": 514, "symmetry": "B3 (∥ a)", "relative_intensity": 1, "raman_active": true, "kinetic_energy": "O 69%, P 29%", "motion": "bends PO₄ groups"}, {"frequency_cm-1": 521, "symmetry": "A", "relative_intensity": null, "raman_active": true, "kinetic_energy": "O 89%"}, {"frequency_cm-1": 523, "symmetry": "B2 (∥ b)", "relative_intensity": 3, "raman_active": true, "kinetic_energy": "O 59%, P 30%"}, {"frequency_cm-1": 531, "symmetry": "B1 (∥ c)", "relative_intensity": 0, "raman_active": true, "kinetic_energy": "O 55%, P 29%, As 16%"}, {"frequency_cm-1": 534, "symmetry": "B3 (∥ a)", "relative_intensity": 1, "raman_active": true, "kinetic_energy": "O 70%, As 16%"}, {"frequency_cm-1": 536, "symmetry": "B2 (∥ b)", "relative_intensity": 3, "raman_active": true, "kinetic_energy": "O 65%, P 24%", "motion": "bends PO₄ groups"}, {"frequency_cm-1": 541, "symmetry": "B3 (∥ a)", "relative_intensity": 1, "raman_active": true, "kinetic_energy": "O 81%", "motion": "bends PO₄ groups"}, {"frequency_cm-1": 546, "symmetry": "B1 (∥ c)", "relative_intensity": 0, "raman_active": true, "kinetic_energy": "O 74%, P 21%", "motion": "bends PO₄ groups"}, {"frequency_cm-1": 547, "symmetry": "A", "relative_intensity": null, "raman_active": true, "kinetic_energy": "O 63%, P 29%", "motion": "bends PO₄ groups"}, {"frequency_cm-1": 559, "symmetry": "B2 (∥ b)", "relative_intensity": 4, "raman_active": true, "kinetic_energy": "O 71%, As 17%", "motion": "bends PO₄ groups"}, {"frequency_cm-1": 559, "symmetry": "B1 (∥ c)", "relative_intensity": 11, "raman_active": true, "kinetic_energy": "O 65%, As 23%"}, {"frequency_cm-1": 603, "symmetry": "B1 (∥ c)", "relative_intensity": 0, "raman_active": true, "kinetic_energy": "O 91%"}, {"frequency_cm-1": 605, "symmetry": "A", "relative_intensity": null, "raman_active": true, "kinetic_energy": "O 79%", "motion": "bends PO₄ groups"}, {"frequency_cm-1": 606, "symmetry": "B3 (∥ a)", "relative_intensity": 0, "raman_active": true, "kinetic_energy": "O 84%", "motion": "bends PO₄ groups"}, {"frequency_cm-1": 608, "symmetry": "B2 (∥ b)", "relative_intensity": 0, "raman_active": true, "kinetic_energy": "O 90%", "motion": "bends PO₄ groups"}, {"frequency_cm-1": 673, "symmetry": "B2 (∥ b)", "relative_intensity": 15, "raman_active": true, "kinetic_energy": "O 73%, P 23%", "motion": "bends PO₄ groups"}, {"frequency_cm-1": 674, "symmetry": "A", "relative_intensity": null, "raman_active": true, "kinetic_energy": "O 68%, P 25%", "motion": "bends PO₄ groups"}, {"frequency_cm-1": 682, "symmetry": "B1 (∥ c)", "relative_intensity": 8, "raman_active": true, "kinetic_energy": "O 75%, P 22%", "motion": "bends PO₄ groups"}, {"frequency_cm-1": 708, "symmetry": "B3 (∥ a)", "relative_intensity": 6, "raman_active": true, "kinetic_energy": "O 79%", "motion": "bends PO₄ groups"}, {"frequency_cm-1": 781, "symmetry": "A", "relative_intensity": null, "raman_active": true, "kinetic_energy": "O 92%", "motion": "stretches As–O"}, {"frequency_cm-1": 784, "symmetry": "B3 (∥ a)", "relative_intensity": 6, "raman_active": true, "kinetic_energy": "O 88%", "motion": "stretches As–O"}, {"frequency_cm-1": 839, "symmetry": "B1 (∥ c)", "relative_intensity": 4, "raman_active": true, "kinetic_energy": "O 91%", "motion": "stretches As–O"}, {"frequency_cm-1": 841, "symmetry": "B2 (∥ b)", "relative_intensity": 3, "raman_active": true, "kinetic_energy": "O 91%", "motion": "stretches As–O"}, {"frequency_cm-1": 956, "symmetry": "A", "relative_intensity": null, "raman_active": true, "kinetic_energy": "O 61%, P 38%", "motion": "stretches P–O antisymmetrically"}, {"frequency_cm-1": 963, "symmetry": "B1 (∥ c)", "relative_intensity": 100, "raman_active": true, "kinetic_energy": "O 64%, P 36%", "motion": "stretches P–O antisymmetrically"}, {"frequency_cm-1": 966, "symmetry": "B2 (∥ b)", "relative_intensity": 75, "raman_active": true, "kinetic_energy": "O 66%, P 34%", "motion": "stretches P–O antisymmetrically"}, {"frequency_cm-1": 978, "symmetry": "B3 (∥ a)", "relative_intensity": 86, "raman_active": true, "kinetic_energy": "O 63%, P 36%", "motion": "stretches P–O antisymmetrically"}, {"frequency_cm-1": 982, "symmetry": "A", "relative_intensity": null, "raman_active": true, "kinetic_energy": "O 66%, P 34%", "motion": "stretches P–O antisymmetrically"}, {"frequency_cm-1": 1000, "symmetry": "B3 (∥ a)", "relative_intensity": 9, "raman_active": true, "kinetic_energy": "O 92%", "motion": "stretches P–O"}, {"frequency_cm-1": 1004, "symmetry": "B2 (∥ b)", "relative_intensity": 2, "raman_active": true, "kinetic_energy": "O 82%, P 16%", "motion": "stretches P–O"}, {"frequency_cm-1": 1015, "symmetry": "B1 (∥ c)", "relative_intensity": 0, "raman_active": true, "kinetic_energy": "O 75%, P 23%", "motion": "stretches P–O"}, {"frequency_cm-1": 1018, "symmetry": "B1 (∥ c)", "relative_intensity": 7, "raman_active": true, "kinetic_energy": "O 81%, P 19%", "motion": "stretches P–O"}, {"frequency_cm-1": 1020, "symmetry": "A", "relative_intensity": null, "raman_active": true, "kinetic_energy": "O 70%, P 29%", "motion": "stretches P–O antisymmetrically"}, {"frequency_cm-1": 1041, "symmetry": "B2 (∥ b)", "relative_intensity": 20, "raman_active": true, "kinetic_energy": "O 74%, P 25%", "motion": "stretches P–O antisymmetrically"}, {"frequency_cm-1": 1053, "symmetry": "B3 (∥ a)", "relative_intensity": 30, "raman_active": true, "kinetic_energy": "O 64%, P 36%", "motion": "stretches P–O antisymmetrically"}, {"frequency_cm-1": 1057, "symmetry": "A", "relative_intensity": null, "raman_active": true, "kinetic_energy": "O 89%", "motion": "stretches P–O"}, {"frequency_cm-1": 1111, "symmetry": "B2 (∥ b)", "relative_intensity": 10, "raman_active": true, "kinetic_energy": "O 70%, P 30%", "motion": "stretches P–O antisymmetrically"}, {"frequency_cm-1": 1119, "symmetry": "B1 (∥ c)", "relative_intensity": 8, "raman_active": true, "kinetic_energy": "O 68%, P 31%", "motion": "stretches P–O antisymmetrically"}, {"frequency_cm-1": 1177, "symmetry": "B3 (∥ a)", "relative_intensity": 0, "raman_active": true, "kinetic_energy": "O 64%, P 36%", "motion": "stretches P–O antisymmetrically"}]}, "ground_state": {"method": "r²SCAN", "program": "dft", "energy_above_hull_meV_per_atom": 0, "magnetic_order": "none"}, "notes_on_the_results": {"notes": ["The second strongest line, at 978 cm⁻¹, is 86% as strong as the strongest, so a small error could make them change places.", "The Born charges, as means over directions and each element's atoms, are 4.92 for As, 3.99 for P and −1.78 for O. A line's dipole needn't follow from the mean Born charges, since their principal values run from 2.77 to 5.09 for P and from −3.53 to −0.83 for O.", "The remaining notes are on the crystal's structure and ground state.", "An estimate puts this formula's other structure higher. It rests on a stored DFT result in the DFT code's r²SCAN+rVV10, shifted by a fit to the scale of the DFT code's r²SCAN. Only the shift depends on a structure that a learned potential relaxed."]}, "run_times": {"this_property": ["r²SCAN DFPT Γ-point phonons, permittivity and Born charges with their ground state (28 atoms, 45 k-points, further k-points of its own for the field's response): 99 s on 16 vCPUs (AMD EPYC)."]}}